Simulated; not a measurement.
{"formula": "ScPt", "space_group": "Cmcm", "property": "plasma frequency and Fermi velocity", "method": {"name": "r²SCAN", "program": "The DFT code and BoltzTraP2 26.3.1", "known_error": "In our tests on 28 metals, its plasma frequencies missed the measured ones by 13% in the median and were mostly too high, most of all in the magnets Fe and FeSn, at 1.7 and 2.6 times the measured."}, "notes": ["BoltzTraP2 interpolated the bands from 478 irreducible k-points. The sums over the Fermi surface are at 300 K, without spin–orbit coupling. The plasma frequency is Drude's, unscreened. All electrons are taken to have one mean free path λ, which isn't calculated. Correlations that make electrons heavier are left out."], "caution": "The crystal's structure or ground state is in some doubt; see the notes after the results.", "structure": {"cell": {"a": 3.408, "b": 9.917, "c": 4.399}, "sites": [["Sc", "4c", 0, 0.1388, 0.25], ["Pt", "4c", 0, 0.4104, 0.25]], "relaxed_in": "r²SCAN", "starting_structure": "a calculated one from the Alexandria database"}, "values": {"plasma_frequency_eV": 4.93, "rms_fermi_velocity_1e5_m_per_s": 4.91, "resistivity_times_mean_free_path_1e-16_ohm_m2": 10.5, "lowest_plasma_frequency_eV": 3.6, "highest_plasma_frequency_eV": 5.78, "resistivity_times_mean_free_path_along_best_axis_1e-16_ohm_m2": 8.1, "resistivity_times_mean_free_path_along_worst_axis_1e-16_ohm_m2": 19.8}, "ground_state": {"method": "r²SCAN", "program": "dft", "energy_above_hull_meV_per_atom": 37, "magnetic_order": "none"}, "notes_on_the_results": {"notes": ["The plasma frequency is 5.78 eV along c, 5.16 along a and 3.60 along b, with a root mean square of 4.93. On their own k-mesh, these sums have 0.72 states per eV and atom at the Fermi level.", "The resistivity times λ is 8.10 × 10⁻¹⁶ Ω m² along c, 9.04 along a and 19.8 along b, with a harmonic mean of 10.5.", "The remaining notes are on the crystal's structure and ground state.", "The crystal lies 37 meV per atom above another structure of this formula, one from OQMD in space group Cmcm too but with its atoms arranged differently.", "Another structure of this formula, a measured one (COD 1523662) in space group Pm-3m, lies 21 meV per atom below the crystal."]}, "run_times": {"this_property": ["r²SCAN single point with band energies, 3 runs (4 atoms, 576 k-points): from 13 s (bands at 192 k-points) to 17 s (bands at 320 k-points) on 4 vCPUs (Intel Xeon), summing to 47 s.", "BoltzTraP2, band interpolation and Boltzmann transport, 2 runs (4 atoms, 3 bands): 7 s (192 irreducible k-points) and 8 s (478 irreducible k-points) on 4 vCPUs (AMD EPYC).", "Together these used 4.1 vCPU-minutes."]}}